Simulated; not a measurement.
{"formula": "KBiSn2F8", "space_group": "P2/m", "property": "spin–orbit splittings at the band edges", "method": {"name": "r²SCAN with spin–orbit coupling", "program": "dft", "known_error": "In our tests on 11 semiconductors with no atom heavier than tellurium, r²SCAN's split-off energies were typically 5% under the measured ones (in Carrier and Wei, arXiv:cond-mat/0403409), while its gaps are usually too narrow, and its spin splittings have had only one test against measurement (Sakano et al., arXiv:1205.3005)."}, "notes": ["The bands, and so the gap, were made self-consistent with spin–orbit coupling, with no atom moved.", "The crystal has an inversion, which with time reversal keeps every level twofold, so no band's spins are split.", "The ground state's gap with the coupling is from another run, whose band edges were sought in another way.", "Coordinates of k are in the reciprocal axes of the conventional cell.", "The remaining notes are on the crystal's structure and ground state.", "Without spin–orbit coupling, the gap in r²SCAN+rVV10 of a compound of Pb, Bi or Po can be far wider than the real one, as it is in PbTe and Bi₂Te₃.", "With spin–orbit coupling a gap in r²SCAN+rVV10 is usually too narrow, so it needn't be nearer the real one than the gap without."], "caution": "The crystal's structure or ground state is in some doubt; see the notes after the results.", "structure": {"cell": {"a": 6.167, "b": 4.213, "c": 7.465, "beta": 91.28}, "sites": [["K", "1a", 0, 0, 0], ["Bi", "1c", 0, 0, 0.5], ["Sn", "2n", 0.4603, 0.5, 0.7471], ["F", "2m", 0.2495, 0, 0.2891], ["F", "2m", 0.2955, 0, 0.7323], ["F", "2n", 0.0985, 0.5, 0.6456], ["F", "2n", 0.2928, 0.5, 0.9891]], "relaxed_in": "r²SCAN+rVV10", "starting_structure": "a calculated one from the Alexandria database"}, "values": {"r²SCAN_gap_without_the_coupling_eV": 3.4, "r²SCAN_gap_with_the_coupling_eV": 2.65, "valence_top_at": "zone-boundary point k = (0, 0.5, 0)", "conduction_bottom_at": "zone-boundary point k = (0.5, 0.5, 0)", "valence_spin_splitting_meV": 0, "valence_spin_splitting_coefficient_α_eV_Å": 0, "conduction_spin_splitting_meV": 0, "conduction_spin_splitting_coefficient_α_eV_Å": 0}, "ground_state": {"method": "r²SCAN+rVV10", "program": "dft", "energy_above_hull_meV_per_atom": 71, "magnetic_order": "none"}, "notes_on_the_results": {"notes": ["Without the coupling, neither edge is a threefold level that lies clear of the other bands, so no split-off energy is given.", "The remaining notes are on the crystal's structure and ground state.", "The crystal's relaxation moved far from the starting structure."]}, "run_times": {"this_property": ["r²SCAN single point, 2 runs (12 atoms): 8 s (48 k-points) and 28 s (200 k-points) on 4 vCPUs (Intel Xeon).", "r²SCAN single point with band energies (12 atoms, 48 k-points, bands at 117 k-points): 5 s on 16 vCPUs (Intel Xeon).", "r²SCAN single point with band energies, 2 runs (12 atoms, 48 k-points): 9 s (bands at 15 k-points) and 11 s (bands at 36 k-points) on 4 vCPUs (Intel Xeon).", "r²SCAN+SOC single point with band energies (12 atoms, 48 k-points, with a search for the band edges over many further k-points): 24 s on 16 vCPUs (Intel Xeon).", "Together these used 11 vCPU-minutes."]}}